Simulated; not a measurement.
{"series": "Permittivity and gap: perovskite SrZrO₃, as a (hkl) film at −2% biaxial strain", "what_changes": "the film's plane", "about": "These values are gathered from the members' own records, and the series may have further members that aren't given here. A pair of members is compared in the methods that have both. The methods disagree on it if two put it in opposite orders, each by more than any stated margin, and it's otherwise too close to tell if one is within that margin. Signs are counted likewise. A percentage is null where the mean size is within the margin. Agreement between methods doesn't show that they're right.", "quantities": [{"quantity": "1000 over the static permittivity normal to the film", "methods_and_checks": ["DFT in VASP at 0 K, in small ordered cells, from structures that the learned potential PET-MAD proposed. Each functional has its own relaxations. A ferroelectric cell's permittivity is that of one frozen domain. So a dopant or strain that makes it more polar can lower it here, and yet raise it at room temperature, by bringing the Curie point nearer. No such permittivity has a check against measurements. Of the checks against measurements that bear on such cells, r²SCAN+rVV10 passed 2 and missed 1, as the members' records say."], "members": [{"member": "(001)", "r²SCAN+rVV10": 24.3, "PBEsol": 22.2, "LDA": 25.4}, {"member": "(110)", "r²SCAN+rVV10": 29.2, "PBEsol": 27.7, "LDA": 31.3}, {"member": "(111)", "r²SCAN+rVV10": 29.8, "PBEsol": 27.7, "LDA": 31.0}], "agreement": {"margin": 0.4, "all methods": {"on_each_member's_sign": {"agree": 3, "disagree": 0}, "on_each_pair's_order": {"agree": 2, "disagree": 0, "too_close_to_tell": 1}}, "PBEsol against r²SCAN+rVV10": {"on_each_member's_sign": {"agree": 3, "disagree": 0}, "on_each_pair's_order": {"agree": 2, "disagree": 0, "too_close_to_tell": 1}, "mean_difference": -1.9, "mean_absolute_difference_as_percent_of_the_mean_size": 6.8, "mean_absolute_difference_in_changes_between_members_as_percent_of_their_mean_size": 10.9}, "LDA against r²SCAN+rVV10": {"on_each_member's_sign": {"agree": 3, "disagree": 0}, "on_each_pair's_order": {"agree": 2, "disagree": 0, "too_close_to_tell": 1}, "mean_difference": 1.47, "mean_absolute_difference_as_percent_of_the_mean_size": 5.3, "mean_absolute_difference_in_changes_between_members_as_percent_of_their_mean_size": 18.2}}}, {"quantity": "1000 over the mean static permittivity", "methods_and_checks": ["DFT in VASP at 0 K, in small ordered cells, from structures that the learned potential PET-MAD proposed. Each functional has its own relaxations. A ferroelectric cell's permittivity is that of one frozen domain. So a dopant or strain that makes it more polar can lower it here, and yet raise it at room temperature, by bringing the Curie point nearer. No such permittivity has a check against measurements. Of the checks against measurements that bear on such cells, r²SCAN+rVV10 passed 2 and missed 1, as the members' records say."], "members": [{"member": "(001)", "r²SCAN+rVV10": 31.0, "PBEsol": 28.8, "LDA": 32.1}, {"member": "(110)", "r²SCAN+rVV10": 34.0, "PBEsol": 31.8, "LDA": 34.8}, {"member": "(111)", "r²SCAN+rVV10": 33.6, "PBEsol": 31.2, "LDA": 34.3}], "agreement": {"margin": 0.5, "all methods": {"on_each_member's_sign": {"agree": 3, "disagree": 0}, "on_each_pair's_order": {"agree": 2, "disagree": 0, "too_close_to_tell": 1}}, "PBEsol against r²SCAN+rVV10": {"on_each_member's_sign": {"agree": 3, "disagree": 0}, "on_each_pair's_order": {"agree": 2, "disagree": 0, "too_close_to_tell": 1}, "mean_difference": -2.27, "mean_absolute_difference_as_percent_of_the_mean_size": 6.9, "mean_absolute_difference_in_changes_between_members_as_percent_of_their_mean_size": 6.7}, "LDA against r²SCAN+rVV10": {"on_each_member's_sign": {"agree": 3, "disagree": 0}, "on_each_pair's_order": {"agree": 2, "disagree": 0, "too_close_to_tell": 1}, "mean_difference": 0.867, "mean_absolute_difference_as_percent_of_the_mean_size": 2.6, "mean_absolute_difference_in_changes_between_members_as_percent_of_their_mean_size": 13.3}}}, {"quantity": "the permittivity between fields of ±1 MV/cm normal to the film", "methods_and_checks": ["DFT in VASP at 0 K, in small ordered cells, from structures that the learned potential PET-MAD proposed. Each functional has its own relaxations. For such cells it has no check against measurements."], "members": [{"member": "(001)", "r²SCAN+rVV10": 41.2, "PBEsol": 45.3, "LDA": 39.0}, {"member": "(110)", "r²SCAN+rVV10": 34.0, "PBEsol": 36.0, "LDA": 31.8}, {"member": "(111)", "r²SCAN+rVV10": 33.5, "PBEsol": 36.2, "LDA": 32.6}], "agreement": {"margin": 1.2, "all methods": {"on_each_member's_sign": {"agree": 3, "disagree": 0}, "on_each_pair's_order": {"agree": 2, "disagree": 0, "too_close_to_tell": 1}}, "PBEsol against r²SCAN+rVV10": {"on_each_member's_sign": {"agree": 3, "disagree": 0}, "on_each_pair's_order": {"agree": 2, "disagree": 0, "too_close_to_tell": 1}, "mean_difference": 2.93, "mean_absolute_difference_as_percent_of_the_mean_size": 8.1, "mean_absolute_difference_in_changes_between_members_as_percent_of_their_mean_size": 27.3}, "LDA against r²SCAN+rVV10": {"on_each_member's_sign": {"agree": 3, "disagree": 0}, "on_each_pair's_order": {"agree": 2, "disagree": 0, "too_close_to_tell": 1}, "mean_difference": -1.77, "mean_absolute_difference_as_percent_of_the_mean_size": 4.9, "mean_absolute_difference_in_changes_between_members_as_percent_of_their_mean_size": 16.9}}}, {"quantity": "the gap, in eV", "methods_and_checks": ["DFT in VASP at 0 K, in small ordered cells, from structures that the learned potential PET-MAD proposed. Each functional has its own relaxations, but for the hybrids and any G₀W₀, which are on the r²SCAN+rVV10 structures. Of the checks against measurements that bear on such cells, HSE06 passed 1 and missed none, as the members' records say."], "members": [{"member": "(001)", "r²SCAN+rVV10": 4.35, "PBEsol": 3.81, "LDA": 3.83, "HSE06": 5.42, "dielectric-dependent hybrid": 5.84}, {"member": "(110)", "r²SCAN+rVV10": 4.4, "PBEsol": 3.84, "LDA": 3.86, "HSE06": 5.48, "dielectric-dependent hybrid": 5.9}, {"member": "(111)", "r²SCAN+rVV10": 4.34, "PBEsol": 3.79, "LDA": 3.8, "HSE06": 5.41, "dielectric-dependent hybrid": 5.83}], "agreement": {"margin": 0.02, "all methods": {"on_each_member's_sign": {"agree": 3, "disagree": 0}, "on_each_pair's_order": {"agree": 2, "disagree": 0, "too_close_to_tell": 1}}, "PBEsol against r²SCAN+rVV10": {"on_each_member's_sign": {"agree": 3, "disagree": 0}, "on_each_pair's_order": {"agree": 2, "disagree": 0, "too_close_to_tell": 1}, "mean_difference": -0.55, "mean_absolute_difference_as_percent_of_the_mean_size": 12.6, "mean_absolute_difference_in_changes_between_members_as_percent_of_their_mean_size": 33.3}, "LDA against r²SCAN+rVV10": {"on_each_member's_sign": {"agree": 3, "disagree": 0}, "on_each_pair's_order": {"agree": 2, "disagree": 0, "too_close_to_tell": 1}, "mean_difference": -0.533, "mean_absolute_difference_as_percent_of_the_mean_size": 12.2, "mean_absolute_difference_in_changes_between_members_as_percent_of_their_mean_size": 33.3}, "HSE06 against r²SCAN+rVV10": {"on_each_member's_sign": {"agree": 3, "disagree": 0}, "on_each_pair's_order": {"agree": 2, "disagree": 0, "too_close_to_tell": 1}, "mean_difference": 1.07, "mean_absolute_difference_as_percent_of_the_mean_size": 24.6, "mean_absolute_difference_in_changes_between_members_as_percent_of_their_mean_size": 16.7}, "dielectric-dependent hybrid against r²SCAN+rVV10": {"on_each_member's_sign": {"agree": 3, "disagree": 0}, "on_each_pair's_order": {"agree": 2, "disagree": 0, "too_close_to_tell": 1}, "mean_difference": 1.49, "mean_absolute_difference_as_percent_of_the_mean_size": 34.2, "mean_absolute_difference_in_changes_between_members_as_percent_of_their_mean_size": 16.7}}}]}